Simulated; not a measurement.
{"formula": "WPd4Pt", "space_group": "P2/m", "property": "plasma frequency and Fermi velocity", "method": {"name": "r²SCAN", "program": "The DFT code and BoltzTraP2 26.3.1", "known_error": "In our tests on 28 metals, its plasma frequencies missed the measured ones by 13% in the median and were mostly too high, most of all in the magnets Fe and FeSn, at 1.7 and 2.6 times the measured."}, "notes": ["BoltzTraP2 interpolated the bands from 1588 irreducible k-points. The sums over the Fermi surface are at 300 K, without spin–orbit coupling. The plasma frequency is Drude's, unscreened. All electrons are taken to have one mean free path λ, which isn't calculated. Correlations that make electrons heavier are left out."], "values": {"plasma_frequency_eV": 4.98, "rms_fermi_velocity_1e5_m_per_s": 4.43, "resistivity_times_mean_free_path_1e-16_ohm_m2": 9.67, "lowest_plasma_frequency_eV": 3.12, "highest_plasma_frequency_eV": 6.29, "resistivity_times_mean_free_path_along_best_axis_1e-16_ohm_m2": 6.25, "resistivity_times_mean_free_path_along_worst_axis_1e-16_ohm_m2": 21.4}, "structure": {"cell": {"a": 4.815, "b": 2.767, "c": 6.759, "beta": 90.68}, "sites": [["W", "1a", 0, 0, 0], ["Pd", "2m", 0.323, 0, 0.3285], ["Pd", "2n", 0.165, 0.5, 0.6719], ["Pt", "1e", 0.5, 0.5, 0]], "relaxed_in": "r²SCAN", "starting_structure": "a calculated one from the Alexandria database"}, "ground_state": {"method": "r²SCAN", "program": "dft", "energy_above_hull_meV_per_atom": 75, "magnetic_order": "none"}, "notes_on_the_results": {"notes": ["The plasma frequency is 6.29 eV along b, 5.02 at 9° from a and 3.12 at 9° from the normal to the ab plane, with a root mean square of 4.98. On their own k-mesh, these sums have 0.73 states per eV and atom at the Fermi level.", "The resistivity times λ is 6.25 × 10⁻¹⁶ Ω m² along b, 9.65 at 9° from a and 21.4 at 9° from the normal to the ab plane, with a harmonic mean of 9.67."]}, "run_times": {"this_property": ["r²SCAN single point with band energies (6 atoms, 448 k-points, bands at 216 k-points): 18 s on 4 vCPUs (AMD EPYC).", "r²SCAN single point with band energies, 5 runs (6 atoms, 448 k-points): from 9 s (bands at 794 k-points) to 11 s (bands at 320 k-points) on 16 vCPUs (AMD EPYC), summing to 50 s.", "BoltzTraP2, band interpolation and Boltzmann transport, 3 runs (6 atoms, 11 bands): from 10 s (216 irreducible k-points) to 16 s (1,588 irreducible k-points) on 4 vCPUs, summing to 37 s.", "Together these used 17 vCPU-minutes."]}}